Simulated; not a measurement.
{"formula": "TiTaGaN", "space_group": "P-6m2", "property": "electric field gradients and quadrupole couplings", "method": {"name": "r²SCAN", "program": "dft", "known_error": "In our tests on 74 crystals, 83 quadrupole couplings of various elements lay typically 10% from the measured ones, and within 25% four times in five, though small ones can be far off."}, "notes": ["The gradients are for atoms at rest. Vzz is the tensor's principal value of largest size. A coupling is the size of eQVzz/h, for the isotope's tabulated quadrupole moment Q (Stone, IAEA, INDC(NDS)-0833, 2021). A site's number counts its element's sites in the structure's order.", "Spin–orbit coupling is left out, which can move the gradients at and beside Ta. In our tests it moved some heavy elements' by next to nothing, and Bi's in Bi₂Se₃ by over half."], "caution": "Some of these results are doubtful; see the notes after them.", "structure": {"cell": {"a": 3.005, "c": 13.599}, "sites": [["Ti", "2g", 0, 0, 0.3419], ["Ta", "2h", "1/3", "2/3", 0.1615], ["Ga", "1a", 0, 0, 0], ["Ga", "1d", "1/3", "2/3", 0.5], ["N", "2i", "2/3", "1/3", 0.2588]], "relaxed_in": "r²SCAN", "starting_structure": "a calculated one from the Open Quantum Materials Database"}, "values": {"sites": {"Ti": {"Vzz_1e21_V_per_m2": 0.97, "asymmetry": 0.0, "isotope": "49Ti", "quadrupole_coupling_size_MHz": 5.82, "highest_NQR_line_MHz": 1.25}, "Ta": {"Vzz_1e21_V_per_m2": 9.77, "asymmetry": 0.0, "isotope": "181Ta", "quadrupole_coupling_size_MHz": 749, "highest_NQR_line_MHz": 160}, "Ga1": {"Vzz_1e21_V_per_m2": -12.9, "asymmetry": 0.0, "Vzz_axis": "along c", "isotope": "69Ga", "quadrupole_coupling_size_MHz": 53.4, "highest_NQR_line_MHz": 26.7}, "Ga2": {"Vzz_1e21_V_per_m2": -14.1, "asymmetry": 0.0, "Vzz_axis": "along c", "isotope": "69Ga", "quadrupole_coupling_size_MHz": 58.4, "highest_NQR_line_MHz": 29.2}, "N": {"Vzz_1e21_V_per_m2": 0.16, "asymmetry": 0.0, "isotope": "14N", "quadrupole_coupling_size_MHz": 0.078, "highest_NQR_line_MHz": 0.058}}}, "ground_state": {"method": "r²SCAN", "program": "dft", "energy_above_hull_meV_per_atom": 106, "magnetic_order": "none"}, "notes_on_the_results": {"notes": ["By Löwdin's projections, Ga1's p orbital along the axis of Vzz holds 1.01 electrons, and the two across it 0.66 each on average; Ga2's p orbital along the axis of Vzz holds 1.07 electrons, and the two across it 0.67 each on average. These counts move charge from anions to cations, so they compare only between sites with like neighbours, and to about 0.03 electron. In our tests such counts followed large changes of a gradient, but not always those of about 10%.", "At Ti, Ta and N, a coarser mesh of k-points may change the gradient by up to a quarter, or by 0.04 × 10²¹ V/m² where it is small."]}, "run_times": {"this_property": ["r²SCAN single point with electric field gradients (8 atoms, 4,374 k-points): 18 s on 16 vCPUs (AMD EPYC).", "r²SCAN single point with electric field gradients (8 atoms, 2,205 k-points): 33 s on 4 vCPUs (AMD EPYC).", "r²SCAN single point (8 atoms, 1,024 k-points): 24 s on 4 vCPUs (AMD EPYC).", "Together these used 8.6 vCPU-minutes."]}}